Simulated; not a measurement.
{"film": "amorphous In–Ga–Zn oxide (In:Ga:Zn = 1:1:4)", "defect": "one H in an oxygen vacancy", "method": "Plane-wave PAW DFT in VASP 6.6.1, with the potentials In_d, Ga_d_GW, Zn, O and H, at 450 eV, in a periodic amorphous cell of about 72 metal atoms, made self-consistent at the one k-point (¼, ¼, ¼). Each run begins with a rough one in PBEsol, which in a charged cell gives a BRMIX warning, as it starts from neutral atoms. Every run is a single point at a structure that r²SCAN relaxed in our DFT code, in a cell that a learned potential had quenched. A defect's structure is a minimum from a search about one site. It needn't be the lowest there, nor its charge the stable one. The cell has one defect for about 100 O, and a uniform background cancels any charge. Its O are matched to the perfect film's by the least movement, which also names any vacant site, and a distance from the defect is from the nearest of that site and its H. r²SCAN and LAK are meta-GGAs, and HSE06 is a screened hybrid. A quadrupole coupling, as NMR sees it, is C_Q = eQV_zz/h, where V_zz is the largest principal value in size of the electric field gradient at the nucleus, with the atoms at rest and no spin. η is that tensor's asymmetry, from 0 to 1, and near 1 the sign of C_Q means little. Q is 2.85783 for ²H, −25.58 for ¹⁷O, 772 for ¹¹⁵In, 107 for ⁷¹Ga and 122 for ⁶⁷Zn, in mb (Pyykkö, Mol. Phys. 116, 1328, 2018), the last good to 8%. The cores are frozen, so their polarisation is left out. The atoms described are any H, any hydroxyl's O, the nearest metal to any H on metal and, where electrons are trapped, the nearby metal or pair of metals whose spheres gain most s electrons in r²SCAN. Beside an H, those must also match the metals that hold the electrons in our DFT code. If that leaves no O or no metal, the most changed one is added, which is that within 4 Å whose 1s level the defect moves most, up or down. In, Ga and Zn count as bonded to O within 2.65, 2.35 and 2.5 Å, and to H within 2.45, 2.2 and 2.25, and H to O within 1.3.", "film's_making": "The film is modelled by 6 cubic, periodic and stoichiometric cells of 156 atoms, with no surface and no hydrogen of their own. A learned potential cooled each from a melt, at 10 K/ps from 1,900 to 700 K, at no pressure. 2 more of this film's cells were dropped for beginning to crystallise. r²SCAN relaxed the cells to zero pressure, though a cube keeps a shear stress of about 1 GPa, and aged them: it put a vacancy (neutral, and +2) or a proton at each O, or a hydride beside each metal atom, relaxed, undid that and relaxed again, and kept any form that was over 0.04 eV lower with no O–O or metal–metal bond. A wider search can still find lower ones. A sputtered or ALD film isn't made so, and its structure may differ.", "known_errors": "Against PySCF's r²SCAN with all electrons in 11 small molecules, the gradients at In, Ga and Zn were on average 10 to 12% too small with the usual potentials, and 2 to 4% with semicore ones, which free the next s and p shells. With either they were about 4% too small at O, and 3% too large at H. In four cells of amorphous InGaZnO₄, semicore potentials raised In's by 10%, Ga's by 9% and Zn's by 4%. No value here is corrected for that. In five defects' cells with the usual potentials, a cutoff of 600 eV or four k-points moved an element's in r²SCAN by under 1% on average. No larger cell was tried, and no second code has repeated a film.", "lab_check": "Against seven measured couplings of Zn, Ga and O in crystalline oxides and hydroxides, r²SCAN's median miss was 20%, which misses our bar of 15%, LAK's 20% and HSE06's 18%. r²SCAN's were 20 to 26% too small at three Ga, 43% at the one Zn, and up to 17% too large at three O. With semicore potentials, which we tried afterwards, its median miss was 18%. We found none at In or H, or in a film.", "series": "Quadrupole couplings: single H atoms in oxygen vacancies in amorphous In–Ga–Zn oxide (In:Ga:Zn = 1:1:4)", "cell": {"name": "cell 6, site 118", "atoms_with_no_defect": "In12 Ga12 Zn48 O84", "side_Å": 12.51, "film's_density_g/cm³": 5.7}, "charge": "−1", "hydrogen_is": "H on metal", "metals_about_the_vacant_site_in_the_perfect_film": "In2Zn2", "atoms_within_4_Å_of_the_defect_or_described_below,_by_their_numbers_in_this_cell,_xyz_in_Å": "the vacant site: 3.50 0.65 0.41; H 155: 0.00 0.00 0.00; Zn 53: -1.38 -0.59 -0.44; In 8: 3.62 2.39 0.14; In 10: 1.79 0.49 -0.79; Zn 46: 0.44 -0.46 2.19; O 110: 1.93 -0.91 1.01; Zn 62: 3.43 -0.88 2.17; Zn 51: 4.61 -0.90 -1.12; O 81: -0.64 1.18 2.15; O 107: 0.38 2.48 -0.87; O 88: 4.43 -1.85 0.63; Zn 34: -0.64 2.50 0.74; O 138: -1.99 0.73 -1.81; O 128: -1.14 -1.82 -1.93; O 144: -0.65 -2.16 1.82; O 116: 4.85 0.64 -2.16; O 98: 2.64 3.07 1.88; O 143: 2.77 -1.40 -1.63; O 149: 5.72 2.69 0.13; O 86: 1.19 0.57 -2.87; O 100: 5.27 2.06 2.94; O 99: -3.23 -1.34 -0.18; In 2: 2.61 -2.75 0.00; Zn 48: 6.09 2.00 -1.60; In 4: -0.76 2.22 -2.67; O 72: 3.38 3.79 -1.44; O 89: 1.84 0.09 3.63; Zn 61: -3.38 1.45 -0.49; Zn 38: -5.76 2.03 1.75; O 84: 0.65 -3.68 -0.74; In 3: 2.36 2.14 3.75; Ga 14: 0.04 -3.68 1.10; O 109: 4.43 -1.07 3.78; O 78: -2.54 3.05 0.14", "about_this_form": ["In r²SCAN this form's highest filled level lies over the conduction edge or within 0.3 eV of it, so in a larger cell the band may take its electrons.", "Its H is bonded as at charge +1, and metals nearby trap the two further electrons. Except in Ga-rich films with no In, such forms nearly always lie over their site's form at +1 in HSE06, even with the Fermi level at the conduction edge."], "nuclei": [{"nucleus": "²H of atom 155", "is": "an H on metal", "neighbours_(and_how_many_O_each_metal_has)": "Zn at 1.57 Å (3 O), In at 2.02 Å (4 O); nearest O at 2.36 and 2.54 Å", "C_Q_MHz": {"r²SCAN": 0.078, "LAK": 0.08, "HSE06": 0.08}, "η": {"r²SCAN": 0.23, "LAK": 0.23, "HSE06": 0.24}}, {"nucleus": "¹⁷O of atom 84", "is": "the most changed O within 4 Å", "neighbours_(and_how_many_O_each_metal_has)": "Ga at 1.94 Å (4 O), Ga at 1.97 Å (4 O), Zn at 2.05 Å (4 O), In at 2.28 Å (6 O)", "from_the_defect_Å": 3.81, "in_the_perfect_film": "Ga at 1.88 Å (4 O), Zn at 1.95 Å (4 O), In at 2.16 Å (6 O)", "moved_from_there_Å": 0.2, "in_the_perfect_film_in_r²SCAN": {"C_Q_MHz": 2.83, "η": 0.72}, "C_Q_MHz": {"r²SCAN": -2.85, "LAK": -2.74, "HSE06": -2.93}, "η": {"r²SCAN": 0.41, "LAK": 0.41, "HSE06": 0.37}}, {"nucleus": "⁶⁷Zn of atom 53", "is": "the nearest metal to an H on metal", "neighbours": "O at 1.94, 2.00 and 2.01 Å; H at 1.57 Å; nearest metal Zn at 2.85 Å", "from_the_defect_Å": 1.57, "in_the_perfect_film": "O at 1.97, 1.98, 2.07, 2.15 and 2.48 Å; nearest metal Zn at 2.89 Å", "moved_from_there_Å": 0.4, "in_the_perfect_film_in_r²SCAN": {"C_Q_MHz": -18.1, "η": 0.18}, "C_Q_MHz": {"r²SCAN": -22.0, "LAK": -22.4, "HSE06": -23.4}, "η": {"r²SCAN": 0.15, "LAK": 0.14, "HSE06": 0.14}}, {"nucleus": "¹¹⁵In of atom 8", "is": "a metal with a share of the trapped electrons", "neighbours": "O at 2.11, 2.12 and 2.12 Å; nearest metal In at 2.80 Å", "from_the_defect_Å": 1.77, "in_the_perfect_film": "O at 2.03, 2.06, 2.09, 2.13 and 2.48 Å; nearest metal Zn at 3.17 Å", "moved_from_there_Å": 0.67, "s_electrons_gained_in_r²SCAN": 0.14, "in_the_perfect_film_in_r²SCAN": {"C_Q_MHz": -271, "η": 0.09}, "C_Q_MHz": {"r²SCAN": -189, "LAK": -201, "HSE06": -203}, "η": {"r²SCAN": 0.95, "LAK": 0.89, "HSE06": 0.93}}, {"nucleus": "¹¹⁵In of atom 10", "is": "a metal with a share of the trapped electrons", "neighbours": "O at 2.17, 2.28, 2.29 and 2.44 Å; H at 2.02 Å; nearest metal In at 2.80 Å", "from_the_defect_Å": 2.02, "in_the_perfect_film": "O at 2.08, 2.11, 2.13, 2.19 and 2.27 Å; nearest metal Zn at 3.03 Å", "moved_from_there_Å": 0.16, "s_electrons_gained_in_r²SCAN": 0.09, "in_the_perfect_film_in_r²SCAN": {"C_Q_MHz": -174, "η": 0.26}, "C_Q_MHz": {"r²SCAN": -175, "LAK": -188, "HSE06": -190}, "η": {"r²SCAN": 0.75, "LAK": 0.71, "HSE06": 0.74}}], "other_atoms_within_4_Å": {"columns": "the atom (and its neighbours), its distance from the defect in Å, C_Q in MHz in the perfect film in r²SCAN, the same here in r²SCAN, LAK and HSE06, and η here in r²SCAN", "rows": ["Zn 46 (4 O) 2.28 14.9 22.2 22.6 22.4 0.73", "O 110 (In2Zn2) 2.29 1.80 1.72 1.66 1.85 0.83", "Zn 62 (4 O) 2.33 34.7 49.5 50.2 49.8 0.71", "Zn 51 (4 O, was 5 O) 2.44 22.1 37.2 37.7 37.6 0.41", "O 81 (GaZn2) 2.54 4.74 4.85 4.48 5.07 0.09", "O 107 (In2Zn2) 2.65 1.97 -1.56 -1.51 -1.68 0.78", "O 88 (InZn3) 2.68 3.16 1.69 1.68 1.68 0.18", "Zn 34 (4 O) 2.68 17.9 -20.1 -20.3 -20.9 0.97", "O 138 (In2Zn2) 2.79 -3.27 3.53 3.37 3.69 0.95", "O 128 (In2GaZn) 2.89 -2.24 -1.80 -1.74 -1.84 0.45", "O 144 (GaZn2, was GaZn3) 2.90 3.35 4.17 3.86 4.35 0.90", "O 116 (GaZn2) 2.90 4.84 4.80 4.52 4.97 0.47", "O 98 (In2Zn) 2.96 5.22 5.35 4.93 5.64 0.34", "O 143 (In2Zn2) 2.98 -2.27 -1.69 -1.56 -1.83 0.53", "O 149 (InZn3) 3.03 1.83 -1.93 -1.79 -2.03 0.90", "O 86 (In2Zn2) 3.16 2.17 2.67 2.51 2.80 0.27", "O 100 (Zn3, was InZn3) 3.40 -1.78 2.96 2.82 3.06 0.88", "O 99 (InGaZn2) 3.50 3.01 2.62 2.48 2.69 0.69", "In 2 (6 O) 3.54 358 -194 -191 -204 0.92", "Zn 48 (4 O) 3.55 -13.7 12.3 12.6 12.6 0.78", "In 4 (6 O) 3.56 192 190 189 201 0.66", "O 72 (InZn2) 3.64 4.27 4.35 4.04 4.59 0.53", "O 89 (In2Zn2) 3.67 -2.45 3.37 3.19 3.58 0.72", "Zn 61 (4 O) 3.71 23.5 27.6 28.1 27.9 0.51", "Zn 38 (4 O) 3.77 -24.0 -26.4 -26.6 -27.9 0.53", "In 3 (5 O) 3.83 -101 -200 -198 -213 0.27", "Ga 14 (4 O) 3.84 15.1 18.1 18.1 18.9 0.51", "O 109 (InZn3) 3.90 -2.22 2.28 2.15 2.25 0.26", "O 78 (Zn4) 3.97 1.75 2.09 1.99 2.17 0.50"]}, "run_times": ["r²SCAN ground state, with core levels and field gradients, in VASP, 2 runs (156 atoms): 688 to 728 s each on 16 vCPUs (AMD EPYC, Intel Xeon).", "LAK ground state, with core levels and field gradients, in VASP (156 atoms): 748 s on 16 vCPUs (AMD EPYC).", "HSE06 ground state, with core levels and field gradients, in VASP (156 atoms): 3,238 s on 16 vCPUs (AMD EPYC)."]}